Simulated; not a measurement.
{"material": "Cm ScAl₃N₄(010) on monolayer MoS₂", "what": "A dielectric film's permittivity, and the inverse capacitance of its ideal interface, calculated in r²SCAN+rVV10", "check_against_measurements": "The interface capacitance from this method failed its check against measurements, so it is only an ideal, abrupt interface's and shouldn't be taken for a real device's. On six measured capacitors it did worse than guessing, being about 60 m²/F too low for two of amorphous Al₂O₃, for which sapphire stood in, and from 7 too low to 9 too high for the others. The permittivities were far better than guessing, but also missed the bars that were set beforehand: the static one through a few crystals with soft modes, and the electronic one narrowly.", "cell": {"method": "Both lattices are from r²SCAN+rVV10 in VASP, and the channel is strained to fit the film. This is the pair's smallest fit, whose faces needn't be those that would grow. The learned potential PET-MAD, with D3's dispersion, relaxed 32 placings and chose the endings and how the two lie, on a thicker channel that was then cut to one layer. r²SCAN+rVV10 in our DFT code then relaxed the stack to 0.01 eV/Å, within any symmetry that it nearly had, and with the channel's furthest plane of atoms held where that potential left it. The DFT runs have no spin. It wasn't searched for unstable modes, and nothing tests whether the two would react.", "film": {"bulk_lattice_lengths_A": [11.554, 3.202, 5.592], "atoms": 224, "thickness_between_outer_atoms_A": 21.3, "plane_at_the_interface_before_relaxing": "2 Sc and 6 Al and 8 N"}, "channel": {"bulk_lattice_lengths_A": [3.175, 3.175, 12.402], "atoms": 39, "thickness_between_outer_atoms_A": 3.2, "plane_at_the_interface_before_relaxing": "13 S", "strain_in_the_plane": "+2.0% and −2.3%"}, "shortest_distance_across": "2.88 Å, from the channel's S to the film's N"}, "warnings": ["The film is one ordered cell that stands in for an alloy, and its face is named on that cell's axes.", "The film meets the channel with a bare cut of its crystal, whose atoms lack neighbours. A real, passivated face may lie further off, and each Å of vacuum adds 11.3 m²/F."], "definitions": "The permittivity is along the film's normal. For a film of thickness t, 1/C per area is t/(ε ε₀) plus this one interface's inverse capacitance, and a capacitor's other interface adds its own. t counts from where the film would begin if all its atoms had the density of its middle, and each Å by which that plane is moved into the film adds 11.29/ε m²/F. A negative value only means that the film acts thinner than t. The added oxide thickness is the same quantity in Å of SiO₂. The channel's quantum capacitance is left out, and is a further term in series, which can be far larger. Here t counts from 1.97 Å above the channel's highest atom. Our DFT code's own output counts t from the input's dielectric_boundary, midway between the two sides, so it prints another value.", "with_relaxed_ions": {"method": "r²SCAN+rVV10, on 3×3 k-points with 0.026 eV of Fermi–Dirac smearing. A charged sheet over the film draws in 3×10¹² electrons per cm², and the values come from a straight line through the potential's change in the film. The ions relax in its field, at 0 K, with the film free along its normal and in shear but clamped in its plane. Constant forces cancel those that the first relaxation left.", "program": "Our DFT code (PAW, 500 eV)", "known_error": "The permittivity was a median of 4% from measurements at room temperature, on 39 crystals, but four of the five measured above 30 came out 18 to 110% too high. The inverse capacitance failed its check, and in trials on about 40 stacks a thicker film, a tighter relaxation or an electrode's finer k-mesh moved it by up to 0.8 m²/F, but for one that then fell into another structure.", "errors_from_the_lines_bend_and_any_leak_alone": {"permittivity": 0.04, "inverse_capacitance_m2_per_F": 0.06}, "static_permittivity": 9.15, "inverse_interface_capacitance_m2_per_F": 3.6, "added_oxide_thickness_A": 1.2}, "with_frozen_ions": {"method": "r²SCAN+rVV10, on 3×3 k-points with 0.026 eV of Fermi–Dirac smearing. A charged sheet over the film draws in 3×10¹² electrons per cm², and the values come from a straight line through the potential's change in the film. The ions are frozen.", "program": "Our DFT code (PAW, 500 eV)", "known_error": "The permittivity was 5% too high on average, against 36 measured crystals. This inverse capacitance wasn't compared with measurements. A k-mesh twice as fine moved it by up to 0.3 m²/F on ten electrodes. VASP repeated it within 0.5 on five of the six stacks that had a value in both codes.", "errors_from_the_lines_bend_and_any_leak_alone": {"permittivity": 0.02, "inverse_capacitance_m2_per_F": 0.1}, "electronic_permittivity": 4.8, "inverse_interface_capacitance_m2_per_F": 3.8, "added_oxide_thickness_A": 1.3}, "bulk_crystal": {"method": "The dielectric response of the film's bulk crystal in r²SCAN+rVV10, along the film's normal, at 0 K and in a fixed cell", "program": "our DFT code", "known_error": "Against measurements, the electronic value was 5% too high on average (41 crystals). The static one was a median of 5% off (43), but up to 60% too high where a mode is soft, and over three times too high in rutile.", "pressure_at_this_lattice_GPa": -0.2, "static_permittivity": 9.08, "electronic_permittivity": 4.82}, "structure": {"about": "As relaxed above. The first 224 atoms are the film's.", "cell_in_the_plane_A": [[-11.184, 0.0], [-5.592, -10.111]], "symbols": "Sc Al Al Al N N N N Sc Al Al Al N N N N Sc Al Al Al N N N N Sc Al Al Al N N N N Sc Al Al Al N N N N Sc Al Al Al N N N N Sc Al Al Al N N N N Sc Al Al Al N N N N Sc Al Al Al N N N N Sc Al Al Al N N N N Sc Al Al Al N N N N Sc Al Al Al N N N N Sc Al Al Al N N N N Sc Al Al Al N N N N Sc Al Al Al N N N N Sc Al Al Al N N N N Sc Al Al Al N N N N Sc Al Al Al N N N N Sc Al Al Al N N N N Sc Al Al Al N N N N Sc Al Al Al N N N N Sc Al Al Al N N N N Sc Al Al Al N N N N Sc Al Al Al N N N N Sc Al Al Al N N N N Sc Al Al Al N N N N Sc Al Al Al N N N N Sc Al Al Al N N N N S Mo S S Mo S S Mo S S Mo S S Mo S S Mo S S Mo S S Mo S S Mo S S Mo S S Mo S S Mo S S Mo S", "positions_A": "-8.51 -5.09 33.01; -6.73 -7.38 32.39; -8.20 -9.97 32.56; -6.80 -2.44 32.49; -6.59 -5.61 32.68; -8.35 -8.17 32.62; -6.66 -0.70 32.93; -8.42 -3.17 32.59; -11.18 -0.03 31.34; -9.34 -2.48 31.15; -11.22 -4.99 31.21; -9.38 -7.54 31.17; -9.20 -0.57 31.17; -11.20 -3.03 31.15; -9.49 -5.69 31.32; -11.20 -8.07 31.11; -8.41 -5.04 29.70; -6.50 -7.47 29.51; -8.36 -10.04 29.57; -6.57 -2.48 29.54; -6.41 -5.57 29.56; -8.37 -8.07 29.56; -6.62 -0.60 29.66; -8.41 -2.97 29.53; -11.18 0.02 28.03; -9.29 -2.41 27.96; -11.15 -4.97 27.99; -9.33 -7.52 27.97; -9.19 -0.50 27.97; -11.16 -3.00 27.97; -9.42 -5.65 28.04; -11.18 -8.02 27.94; -8.38 -5.02 26.42; -6.48 -7.45 26.36; -8.35 -10.01 26.38; -6.53 -2.47 26.37; -6.39 -5.54 26.38; -8.35 -8.05 26.38; -6.62 -0.59 26.40; -8.39 -2.95 26.37; -11.18 0.04 24.79; -9.27 -2.39 24.77; -11.14 -4.95 24.78; -9.32 -7.52 24.78; -9.18 -0.48 24.78; -11.14 -2.99 24.78; -9.41 -5.64 24.80; -11.18 -8.00 24.77; -8.38 -5.01 23.19; -6.48 -7.44 23.18; -8.34 -10.01 23.18; -6.52 -2.46 23.18; -6.39 -5.54 23.18; -8.35 -8.05 23.18; -6.62 -0.59 23.18; -8.38 -2.94 23.18; -11.17 0.04 21.57; -9.27 -2.39 21.59; -11.14 -4.95 21.58; -9.32 -7.52 21.59; -9.18 -0.48 21.58; -11.14 -2.99 21.58; -9.42 -5.64 21.58; -11.18 -7.99 21.58; -8.38 -5.02 19.97; -6.48 -7.45 19.99; -8.34 -10.01 19.98; -6.52 -2.46 19.99; -6.39 -5.54 19.98; -8.35 -8.05 19.99; -6.62 -0.59 19.96; -8.38 -2.94 19.99; -11.18 0.03 18.34; -9.28 -2.39 18.41; -11.15 -4.96 18.38; -9.33 -7.52 18.40; -9.18 -0.49 18.39; -11.15 -2.99 18.39; -9.42 -5.65 18.36; -11.18 -8.00 18.40; -8.39 -5.04 16.74; -6.50 -7.47 16.81; -8.35 -10.03 16.78; -6.54 -2.46 16.79; -6.40 -5.56 16.79; -8.37 -8.06 16.80; -6.62 -0.59 16.72; -8.39 -2.96 16.82; -11.21 0.00 15.05; -9.30 -2.41 15.26; -11.16 -4.98 15.19; -9.37 -7.54 15.24; -9.21 -0.51 15.21; -11.17 -3.01 15.21; -9.43 -5.66 15.11; -11.21 -8.03 15.23; -8.38 -5.07 13.45; -6.55 -7.55 13.62; -8.43 -10.05 13.56; -6.58 -2.50 13.60; -6.42 -5.65 13.60; -8.41 -8.10 13.63; -6.70 -0.64 13.43; -8.41 -3.01 13.66; -0.15 -0.04 11.72; -9.52 -2.31 12.38; -11.02 -4.90 12.21; -9.59 -7.49 12.30; -9.41 -0.54 12.13; -11.14 -3.10 12.16; -9.47 -5.74 11.86; -11.21 -8.23 12.18; -2.92 -5.09 33.01; -12.32 -7.38 32.39; -13.79 -9.97 32.56; -12.39 -2.44 32.49; -12.18 -5.61 32.68; -13.94 -8.17 32.62; -1.07 -0.70 32.93; -2.83 -3.17 32.59; -5.58 -0.03 31.34; -3.74 -2.48 31.15; -5.63 -4.99 31.21; -14.97 -7.54 31.17; -3.61 -0.57 31.17; -5.61 -3.03 31.15; -3.90 -5.69 31.32; -5.61 -8.07 31.11; -2.82 -5.04 29.70; -12.09 -7.47 29.51; -13.95 -10.04 29.57; -12.16 -2.48 29.54; -12.00 -5.57 29.56; -13.96 -8.07 29.56; -1.03 -0.60 29.66; -2.82 -2.97 29.53; -5.59 0.02 28.03; -3.70 -2.41 27.96; -5.56 -4.97 27.99; -14.92 -7.52 27.97; -3.60 -0.50 27.97; -5.57 -3.00 27.97; -3.82 -5.65 28.04; -5.59 -8.02 27.94; -13.97 -5.02 26.42; -12.07 -7.45 26.36; -13.94 -10.01 26.38; -12.12 -2.47 26.37; -11.98 -5.54 26.38; -13.94 -8.05 26.38; -1.03 -0.59 26.40; -2.79 -2.95 26.37; -5.59 0.04 24.79; -3.68 -2.39 24.77; -5.55 -4.95 24.78; -14.91 -7.52 24.78; -3.59 -0.48 24.78; -5.55 -2.99 24.78; -3.82 -5.64 24.80; -5.58 -8.00 24.77; -13.97 -5.01 23.19; -12.07 -7.44 23.18; -13.94 -10.01 23.18; -12.11 -2.46 23.18; -11.98 -5.54 23.18; -13.94 -8.05 23.18; -1.03 -0.59 23.18; -2.79 -2.94 23.18; -5.58 0.04 21.57; -3.68 -2.39 21.59; -5.55 -4.95 21.58; -14.91 -7.52 21.58; -3.59 -0.48 21.58; -5.55 -2.99 21.58; -3.82 -5.64 21.58; -5.58 -7.99 21.58; -13.97 -5.02 19.97; -12.07 -7.45 19.99; -13.94 -10.01 19.98; -12.12 -2.46 19.99; -11.98 -5.54 19.98; -13.94 -8.05 19.99; -1.02 -0.59 19.96; -2.79 -2.94 19.99; -5.59 0.03 18.34; -3.69 -2.39 18.41; -5.56 -4.96 18.38; -14.92 -7.52 18.39; -3.59 -0.49 18.39; -5.56 -2.99 18.39; -3.83 -5.65 18.36; -5.59 -8.00 18.40; -13.99 -5.04 16.74; -12.09 -7.47 16.81; -13.95 -10.02 16.78; -12.13 -2.46 16.79; -11.99 -5.56 16.79; -13.96 -8.06 16.80; -1.03 -0.59 16.72; -2.79 -2.97 16.82; -5.61 0.00 15.05; -3.71 -2.42 15.26; -5.57 -4.99 15.19; -14.96 -7.54 15.22; -3.62 -0.52 15.21; -5.58 -3.02 15.21; -3.84 -5.67 15.10; -5.62 -8.04 15.24; -13.99 -5.10 13.43; -12.14 -7.53 13.62; -14.01 -10.05 13.57; -12.18 -2.48 13.60; -12.01 -5.63 13.59; -13.99 -8.09 13.62; -1.12 -0.63 13.43; -2.81 -3.03 13.66; -5.73 -0.03 11.72; -3.95 -2.35 12.38; -5.44 -4.98 12.18; -15.17 -7.56 12.24; -3.83 -0.58 12.13; -5.55 -3.18 12.18; -3.87 -5.80 11.83; -5.64 -8.23 12.18; -6.02 -5.76 6.09; -5.60 -7.56 7.65; -6.02 -5.74 9.21; -5.17 -2.66 6.04; -4.73 -4.44 7.62; -5.14 -2.62 9.14; -9.90 -9.64 6.00; -3.88 -1.34 7.56; -9.90 -9.65 9.11; -3.03 -4.98 6.04; -13.77 -6.77 7.60; -2.98 -4.96 9.16; -2.15 -1.87 6.00; -12.91 -3.67 7.56; -2.16 -1.87 9.13; -6.85 -8.85 6.04; -0.88 -0.57 7.57; -6.90 -8.89 9.16; -11.17 -4.20 6.02; -10.76 -6.02 7.57; -11.20 -4.23 9.13; -10.31 -1.09 6.05; -9.90 -2.91 7.61; -10.35 -1.09 9.14; -15.07 -8.09 6.08; -14.63 -9.89 7.62; -15.03 -8.08 9.20; -8.17 -3.44 6.06; -7.76 -5.23 7.63; -8.18 -3.42 9.19; -7.33 -0.32 6.04; -6.89 -2.12 7.61; -7.29 -0.30 9.17; -12.06 -7.30 6.02; -11.63 -9.11 7.57; -12.04 -7.30 9.14; -9.01 -6.52 6.03; -8.61 -8.34 7.57; -9.04 -6.57 9.13"}, "run_times": ["structure search with the learned potential PET-MAD and D3 (302 atoms): 706 s on 16 vCPUs (AMD EPYC).", "r²SCAN+rVV10 relaxation of the stack in our DFT code (263 atoms): 425 s on 32 vCPUs (AMD EPYC).", "r²SCAN+rVV10 gating of the stack with frozen ions in our DFT code (263 atoms): 624 s on 32 vCPUs (AMD EPYC).", "r²SCAN+rVV10 gating of the stack with relaxed ions in our DFT code (263 atoms): 4,555 s on 60 vCPUs (Intel Xeon).", "r²SCAN+rVV10 dielectric response of the bulk crystal in our DFT code (8 atoms): 58 s on 16 vCPUs (AMD EPYC)."]}